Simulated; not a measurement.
{"formula": "CuMoO4", "space_group": "P-1", "property": "effective masses", "method": {"name": "r²SCAN without spin–orbit coupling or phonons, as the bare bands' conductivity masses, averaged over each edge's carriers at 300 K", "program": "The DFT code and BoltzTraP2 26.3.1"}, "notes": ["A carrier's mass is the harmonic mean over directions.", "The distance to the next band is the least at one k-point, among the states within 0.1 eV of the edge.", "The moments are held in their order, which a real crystal may have lost at 300 K. Another order, even of nearly the same energy, can halve or double a heavy mass.", "The remaining notes are on the crystal's structure and ground state.", "A non-collinear magnetic order, of which none was calculated, may be lower.", "r²SCAN can choose the wrong magnetic order, or give one to a crystal that really has none."], "caution": "Some of these results are doubtful; see the notes after them.", "structure": {"cell": {"a": 4.743, "b": 4.86, "c": 5.881, "alpha": 88.53, "beta": 80.57, "gamma": 86.95}, "sites": [["Cu", "2i", 0.011, 0.2476, 0.3465], ["Mo", "2i", 0.464, 0.2565, 0.8247], ["O", "2i", 0.2337, 0.9027, 0.3795], ["O", "2i", 0.2482, 0.4317, 0.6466], ["O", "2i", 0.2807, 0.9543, 0.9085], ["O", "2i", 0.2885, 0.4261, 0.1225]], "relaxed_in": "r²SCAN", "starting_structure": "a measured one from the Crystallography Open Database"}, "values": {"electron_mass_mₑ": 4.5, "electron_masses_by_direction_mₑ": {"at 25° from the normal to the bc plane": 2.3, "at 34° from the normal to the ac plane": 5.1, "at 33° from c": 23}, "electron_density_of_states_mass_mₑ": 7.4, "effective_density_of_conduction_states_at_300_K_per_cm3": 5e+20, "distance_to_the_next_conduction_band_of_its_spin_eV": 0.02, "hole_mass_mₑ": 3.6, "hole_masses_by_direction_mₑ": {"at 23° from a": 1.9, "at 16° from the normal to the ab plane": 4.7, "at 23° from the normal to the ac plane": 9.7}, "hole_density_of_states_mass_mₑ": 5.9, "effective_density_of_valence_states_at_300_K_per_cm3": 3.6e+20, "distance_to_the_next_valence_band_of_its_spin_eV": 0.0}, "ground_state": {"method": "r²SCAN", "program": "dft", "energy_above_hull_meV_per_atom": 0, "magnetic_order": "antiferromagnetic"}, "notes_on_the_results": {"notes": ["HSE06 puts a band edge in another valley, so the masses may differ from these.", "The gap of these bands, 1.24 eV, is well under HSE06's, 3.37, but HSE06 can overstate the gaps of such compounds, so either may be the nearer.", "The magnetic cell is twice as large as the crystal's primitive cell. That folds the bands, so the next band can be the same one, brought from another wavevector.", "The remaining notes are on the crystal's structure and ground state.", "Without a U, the gap in r²SCAN of a compound with moments on an open d shell can be several times too narrow."], "on_the_method": {"known_error": "We have no test on magnets or on bands as narrow as its electrons' and holes', whose masses depend strongly on the functional, and whose real carriers often hop as small polarons."}}, "run_times": {"this_property": ["r²SCAN single point with band energies, 6 runs (24 atoms, 160 k-points, spin-polarised): from 40 s (bands at 2 k-points) to 2.2 min (bands at 320 k-points) on 16 vCPUs (Intel Xeon), summing to 10 min.", "BoltzTraP2, band interpolation and Boltzmann transport (24 atoms, 12 bands, 629 irreducible k-points): 16 s on 4 vCPUs (AMD EPYC).", "Together these used 2.7 vCPU-hours."]}}